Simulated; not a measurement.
{"formula": "In4(P2S6)3", "space_group": "P2_1/c", "property": "the band gap in LAK, TASK, mTASK or HLE17, semilocal stand-ins for a hybrid", "method": {"name": "a meta-GGA made for gaps, starting from the crystal as relaxed in r²SCAN+rVV10", "program": "VASP 6.6.1", "settings": {"functional": "mTASK"}, "run_in": "mTASK", "in_general": "Each meta-GGA is self-consistent on the ground state's structure and magnetic order, without spin–orbit coupling. Against measured gaps, our mean signed errors for s–p semiconductors and for insulators over 4.5 eV were: TASK +0.1 and −0.5 eV, mTASK +0.4 and +0.5, LAK −0.2 and −2.4, HLE17 −0.3 and −1.7, and r²SCAN −0.6 and −2.5. All were low for oxides with empty d shells, and TASK averaged −0.7 in oxides and fluorides. VASP gives the levels, and our own scripts find the band edges. Any check in GPAW calls Libxc through a wrapper of our own for LAK and HLE17, and makes some of its PAW files afresh."}, "values": {"band_gap_in_mTASK_in_eV": 3.02, "excess_of_the_least_direct_gap_over_the_band_gap_in_mTASK_in_eV": 0.07}, "structure": {"cell": {"a": 6.854, "b": 10.537, "c": 18.248, "beta": 107.34}, "sites": [["In", "4e", 0.0004, 0.1497, 0.3242], ["In", "4e", 0.002, 0.179, 0.0107], ["P", "4e", 0.1691, 0.0085, 0.8533], ["P", "4e", 0.1711, 0.5129, 0.6861], ["P", "4e", 0.1704, 0.0035, 0.516], ["S", "4e", 0.2463, 0.5057, 0.584], ["S", "4e", 0.2469, 0.5107, 0.9184], ["S", "4e", 0.2465, 0.1739, 0.9158], ["S", "4e", 0.2538, 0.0183, 0.7571], ["S", "4e", 0.2517, 0.6579, 0.0818], ["S", "4e", 0.2587, 0.6523, 0.4136], ["S", "4e", 0.2581, 0.6734, 0.7459], ["S", "4e", 0.2601, 0.1487, 0.2448], ["S", "4e", 0.2606, 0.1554, 0.5851]], "relaxed_in": "r²SCAN+rVV10", "starting_structure": "a measured one from the Crystallography Open Database"}, "notes_on_the_results": {"notes": ["Band gap in mTASK, by VASP, on the structure that r²SCAN+rVV10 gave: 3.02 eV, indirect, from the zone-boundary point k = (0.5, 0, 0) to Γ. The least direct gap is 3.09 eV, at Γ. Here k is in the reciprocal axes of the conventional cell.", "Band gap in r²SCAN+rVV10 itself, by our DFT code in the ground state: 1.93 eV, indirect, from the zone-boundary point k = (0.5, 0, 0) to Γ."]}, "run_times": {"this_calculation": ["VASP, mTASK ground state and band-edge search (56 atoms, 12 k-points): 4.5 h on 16 vCPUs (Intel Xeon)."]}}